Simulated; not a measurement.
{"property": "capture of carriers at a defect's level", "host": "monoclinic HfO₂", "formula": "HfO2", "space_group": "P2_1/c", "defect": "C on a site of O next to Zr on a site of Hf", "symbol": "C_O–Zr_Hf", "level": "(+2/+1)", "lies_on": "site 2 of O's 2 kinds (3 Hf at a mean 2.08 Å in the crystal)", "series": ["Capture at the levels of C_O–Zr_Hf in monoclinic HfO₂", "Capture at the (+2/+1) level of C_O in monoclinic HfO₂, alone and with a neighbouring defect", "Capture at the (+2/+1) level of Zr_Hf in monoclinic HfO₂, alone and with a neighbouring defect"], "method": "Every value is calculated by DFT, and not measured, in our plane-wave PAW DFT code. Each is under its method's name: the screened hybrid HSE06; DD-r²SCAN, which is r²SCAN with a share of 1/ε∞ = 0.22 of unscreened exact exchange; the middle-range hybrid HISS; or plain r²SCAN, whose gap is too narrow. The cell has 144 sites, on r²SCAN's lattice, with one mean-value k-point and smooth cutoffs centred on 510 eV (HSE06 and HISS) and 540 eV (DD-r²SCAN and r²SCAN). Each charge's start came from a search of many sites, shapes and spins in r²SCAN and HSE06, on an earlier build. HSE06 relaxed those starts. To find two states that a downhill path joins, one charge's structure is then given the other charge and relaxed. Each method relaxed both states at those spins, and followed each along the line through the minima, with closed shells kept unpolarised. Lower electronic states were searched for at both minima's structures, and not at the other points. The points take a looser SCF tolerance than the default, which moved a test's energy by under 0.2 meV. Where the carrier leaves its orbital on the defect, the difference of the two curves is extended as a straight line. Levels have Kumagai and Oba's correction (Phys. Rev. B 89, 195205), and count from that method's own band edges. The ions beyond the cell are added, as a second vibration that a point charge displaces, to the relaxation energies, Huang–Rhys factors, light, barriers and cross-sections. Cross-sections follow Alkauskas, Yan and Van de Walle (Phys. Rev. B 90, 075202), on each method's anharmonic curves. All take HSE06's electron–phonon coupling with the bands within 26 meV of the edge, uncorrected for the cell's charge, and a point charge's Sommerfeld factor at HSE06's harmonic mean mass. That analysis is by our own code. There is no spin–orbit coupling, dispersion term, vibrational entropy or narrowing of the gap by vibrations.", "lab_check": {"result": "This kind missed most of the marks that were set before it was compared with measurements. Only its levels passed. The figures are HSE06's, mostly for Si, Ge and GaN, and no gate oxide or silicon nitride was checked.", "levels": "Passed in HSE06 and DD-r²SCAN, and missed in the other two. 55 of 57 were found, and missed by 0.13 eV on average (10% of the gap), and by up to 0.67. DD-r²SCAN's missed by 0.13, HISS's by 0.18 and r²SCAN's by 0.28. Differences within a host missed by 0.14 eV, which is 90% of their mean size, though those over 0.2 eV had the right sign in 93% of pairs. The only three in oxides (Ga₂O₃ and ZnO) were all about 0.4 eV too shallow (34 to 71% of their depth). HSE06's gaps of GaN and AlN are 8% too narrow, and the other hybrids' 5 to 16% too wide. Oxides' gaps may be further off.", "relaxation_energies": "Missed. 20 were too large by 0.17 eV on average (53% of the measured mean), as an offset and not a factor, and the other hybrids' were larger still. In GaN about 0.07 eV of that comes from how the measured ones are defined. Changes within a host were good to 28%, and those over 0.1 eV had the right sign in 96% of pairs. Ten phonon energies were 37% too low, largely as they leave out the ions beyond the cell.", "light": "Missed. All 16 energies were too low, by 0.45 eV on average (17%; DD-r²SCAN's missed by 12% and HISS's by 11%) and by up to 1.3 in ZnO, though changes over 0.2 eV within a host all had the right sign. Ten widths in GaN were within 11% on average, but their order was unreliable.", "cross_sections": "Missed badly. 30 of 44 got a value. The 16 that release under three times their relaxation energy were off by a median factor of 10, and by up to 10⁵. The other 14 were off by a median factor of about 6,000, and by up to 10¹⁰ or more, nearly all too low, as were all 7 at attractive centres.", "barriers": "Missed. The cross-sections' own had a value for only 11, which missed by 0.02 eV on average, or as much as their size. Of the 16 classical barriers on the curves, 8 were under 0.1 eV, and the rest were 0.12 to 2.3 eV. So a high barrier or a small cross-section here doesn't show that the real capture is slow."}, "known_error": "A random sample, of 69 levels of 25 defects, was repeated in HSE06 in a cell about twice as large, at one k-point. In gaps over 2 eV the levels moved by 0.3% of the gap on average, the relaxation energies by 1.5% of their mean and the barriers by 5% of theirs. In narrower gaps those were 1.3%, 7% and 27%, the last mostly in a few cases. Cross-sections typically moved under twofold, but at worst by over 10⁵ (in Ge). By the later, fuller set of those repeats, about one in nine distances between the minima, and one in seven Huang–Rhys factors, moved by 10% or more. Searching 26 crossings in all coordinates changed their barriers by about 20% of their mean, and lowered 5 by over 0.1 eV. In a small cell, VASP's HSE06 repeated 172 sums of the two relaxation energies to 0.3% of their mean in the wider gaps, and to 0.5% in the narrower. In one more it ended in another electronic state, and was 55% higher. A barrier that rests on an extended curve is rough. Searching 61 defects again, with three times the random moves, found a lower state at 7 of their 183 stable charges (4%).", "definitions": "Q is the mass-weighted distance along the straight line from the higher charge's minimum (x = 0) to the lower's (x = 1). A charge's relaxation energy is its energy at the other's structure above its own minimum. Its phonon energy is from the cell's curvature along Q about that minimum, and its Huang–Rhys factor counts the phonons in its relaxation. A barrier on the curves is the least classical energy at which the two states meet, with the carrier at its band's edge. Tunnelling or a crossing off the line can make a real activation energy far lower, and a repulsive centre's field adds to it. Marcus's is (released − λ)²/4λ, for the mean relaxation energy λ, where the two are within twofold. A capture is inverted if it releases more than the final charge's relaxation energy. Light's energies are vertical ones, between the level and that band's edge. They're given where they lie in the gap and both charges keep the carrier on the defect, and don't show that it glows. A width is at half height, for a Gaussian. It takes one vibration along the line for all those in the cell, and so is narrower than they would give wherever soft and stiff ones both take part. A cross-section is for direct capture by many phonons alone, into one final structure, and is the coefficient over √(3kT/m), with the density-of-states mass. It leaves out capture through excited or hydrogen-like states, other vibrations, Auger capture and light, so a real one can be far larger. The carrier is taken to be in its band, though many oxides trap holes by themselves. A host's atom between the sites, with an empty site beside it, has sometimes just swung aside by about 1 Å, with its bonds whole. A small v is a vacancy.", "notes_with_values_in_HSE06_unless_they_name_another_method": ["In this host HSE06 traps a hole with no defect, about 0.11 eV from its band's edge. So a defect binds one only by as much as its level is deeper than that.", "Some of these results are doubtful; see the notes after them."], "band_gap_eV": {"HSE06": 5.72, "DD-r²SCAN": 6.58, "HISS": 6.58, "r²SCAN": 4.59}, "level_above_valence_band_eV": {"HSE06": 2.72, "DD-r²SCAN": 3.05, "HISS": 3.26, "r²SCAN": 1.88}, "distance_between_the_minima_u½Å": {"HSE06": 2.57, "DD-r²SCAN": 2.56, "HISS": 2.53, "r²SCAN": 2.59}, "longest_move_of_an_atom_Å": {"HSE06": 0.18, "DD-r²SCAN": 0.18, "HISS": 0.17, "r²SCAN": 0.19}, "part_of_each_relaxation_energy_from_ions_beyond_the_cell_eV": 0.28, "states": [{"charge": 2, "net_spin_μB": 0, "structure_in_HSE06": "One Zr lies on a 7-fold site of Hf, with 6 O at 2.03 to 2.32 Å and 1 C at 2.19 Å. One C lies 0.92 Å from a 3-fold site of O, with 1 O at 1.31 Å, 1 Zr at 2.19 Å and 1 Hf at 2.26 Å. Those two atoms are 2.19 Å apart.", "relaxation_energy_eV": {"HSE06": 1.23, "DD-r²SCAN": 1.28, "HISS": 1.32, "r²SCAN": 1.16}, "phonon_energy_meV": {"HSE06": 35, "DD-r²SCAN": 37, "HISS": 38, "r²SCAN": 34}, "Huang_Rhys_factor": {"HSE06": 30.0, "DD-r²SCAN": 31.0, "HISS": 31.0, "r²SCAN": 29.0}}, {"charge": 1, "net_spin_μB": 1, "structure_in_HSE06": "One Zr lies on a 7-fold site of Hf, with 6 O at 2.07 to 2.22 Å and 1 C at 2.14 Å. One C lies 0.89 Å from a 3-fold site of O, with 1 O at 1.44 Å, 1 Zr at 2.14 Å and 1 Hf at 2.21 Å. Those two atoms are 2.14 Å apart.", "relaxation_energy_eV": {"HSE06": 1.21, "DD-r²SCAN": 1.25, "HISS": 1.28, "r²SCAN": 1.15}, "phonon_energy_meV": {"HSE06": 34, "DD-r²SCAN": 34, "HISS": 36, "r²SCAN": 33}, "Huang_Rhys_factor": {"HSE06": 31.0, "DD-r²SCAN": 31.0, "HISS": 32.0, "r²SCAN": 30.0}}], "electron_capture": {"reaction": "C_O–Zr_Hf(+2) + e⁻ → C_O–Zr_Hf(+1)", "centre": "attractive", "energy_released_eV": {"HSE06": 3.0, "DD-r²SCAN": 3.53, "HISS": 3.32, "r²SCAN": 2.71}, "Marcus's_barrier_eV": {"HSE06": 0.65, "DD-r²SCAN": 1.02, "HISS": 0.78, "r²SCAN": 0.52}, "emitted_light_eV": {"HSE06": 1.79, "DD-r²SCAN": 2.28, "HISS": 2.04, "r²SCAN": 1.56}, "its_width_at_0_K_eV": {"HSE06": 0.55, "DD-r²SCAN": 0.56, "HISS": 0.57, "r²SCAN": 0.53}, "absorbed_light_that_frees_the_carrier_eV": {"HSE06": 4.23, "DD-r²SCAN": 4.81, "HISS": 4.64, "r²SCAN": 3.86}, "doubts_on_the_cross_section": "With the coupling at C_O–Zr_Hf(+2) instead, HSE06 gives 6.5e-22 cm². An attractive centre often captures much faster through its hydrogen-like states.", "direct_multiphonon_cross_section_at_300_K_cm²": {"HSE06": 2e-23, "DD-r²SCAN": "under 1e-24", "HISS": "under 1e-24", "r²SCAN": 4.1e-22}, "in_HSE06": {"coupling_eV_per_u½Å": 0.0008, "coupling_taken_at": "C_O–Zr_Hf(+1)", "Sommerfeld_factor_at_300_K": 21.0, "coefficient_at_300_K_cm³_per_s": 1.9e-16, "cross_section_cm²": {"150 K": 3e-24, "450 K": 1.9e-22}, "its_activation_energy_near_300_K_eV": 0.12}}, "hole_capture": {"reaction": "C_O–Zr_Hf(+1) + h⁺ → C_O–Zr_Hf(+2)", "centre": "repulsive", "energy_released_eV": {"HSE06": 2.72, "DD-r²SCAN": 3.05, "HISS": 3.26, "r²SCAN": 1.88}, "Marcus's_barrier_eV": {"HSE06": 0.46, "DD-r²SCAN": 0.63, "HISS": 0.74, "r²SCAN": 0.11}, "emitted_light_eV": {"HSE06": 1.49, "DD-r²SCAN": 1.77, "HISS": 1.94, "r²SCAN": 0.72}, "its_width_at_0_K_eV": {"HSE06": 0.55, "DD-r²SCAN": 0.56, "HISS": 0.58, "r²SCAN": 0.53}, "absorbed_light_that_frees_the_carrier_eV": {"HSE06": 3.93, "DD-r²SCAN": 4.3, "HISS": 4.54, "r²SCAN": 3.03}, "direct_multiphonon_cross_section_at_300_K_cm²": {"HSE06": 8e-23, "DD-r²SCAN": 2.1e-24, "HISS": "under 1e-24", "r²SCAN": 2.6e-19}, "in_HSE06": {"coupling_eV_per_u½Å": 0.012, "coupling_taken_at": "C_O–Zr_Hf(+2)", "Sommerfeld_factor_at_300_K": 0.0014, "coefficient_at_300_K_cm³_per_s": 5.3e-16, "cross_section_cm²": {"150 K": 1.2e-24, "450 K": 1.6e-21}, "its_activation_energy_near_300_K_eV": 0.18}}, "agreement_between_methods": {"the_level_lies": {"in the gap's lower half": "HSE06, DD-r²SCAN, HISS and r²SCAN"}, "the_lower_barrier_on_the_curves_is": {"the hole's": "HSE06, DD-r²SCAN, HISS and r²SCAN"}, "the_electron's_capture_is": {"inverted": "HSE06, DD-r²SCAN, HISS and r²SCAN"}, "the_hole's_capture_is": {"inverted": "HSE06, DD-r²SCAN, HISS and r²SCAN"}, "range_of_λ_among_the_hybrids_as_percent_of_its_mean": 6}, "atoms_in_HSE06": {"orbital_that_takes_the_carrier": "By Löwdin's projections at x = 0.5 and one k-point, which can make like atoms differ, it has 60% on C1 (mostly p), 9% on O1 (mostly p) and 6% on Zr1 (mostly d), and 1% on the half of the atoms that is furthest from the defect.", "bonds_and_near_distances_that_change_most_Å_from_+2_to_+1": ["Hf4–C1 3.150 → 2.988", "O1–C1 1.314 → 1.440", "Hf3–C1 3.121 → 3.003", "Hf2–C1 3.024 → 3.135", "O1–Zr1 2.318 → 2.221", "Hf2–O1 2.303 → 2.213"], "columns": "atom | place at x = 0, in Å from the defect's middle | move to x = 1, in Å | moments at x = 0 and 1, in μB | Bader charges likewise", "nearest_atoms": ["Zr1 | -0.73 -0.81 -0.13 | 0.05 0.04 0.00 | 0.00 0.07 | 2.57 2.54", "C1 | 0.73 0.81 0.13 | -0.13 0.12 -0.03 | 0.00 0.56 | 0.06 -0.52", "O1 | 0.49 0.47 1.37 | -0.04 -0.10 0.04 | 0.00 0.09 | -1.32 -1.27", "O3 | 1.16 -1.63 0.18 | -0.01 -0.12 0.04 | 0.00 0.03 | -1.34 -1.36", "O4 | -1.65 -2.20 1.16 | -0.01 0.00 0.00 | 0.00 0.00 | -1.40 -1.40", "O5 | -2.07 0.48 0.95 | -0.05 -0.01 0.00 | 0.00 0.01 | -1.41 -1.41", "O6 | -1.56 0.41 -1.71 | -0.04 0.00 -0.02 | 0.00 0.01 | -1.41 -1.41", "Hf1 | 2.53 2.04 -0.45 | -0.08 -0.03 0.02 | 0.00 0.05 | 2.69 2.68", "O7 | 3.12 0.50 0.91 | -0.01 -0.01 0.00 | 0.00 0.01 | -1.38 -1.39", "O8 | 1.20 3.46 0.22 | 0.07 0.15 -0.05 | 0.00 0.03 | -1.34 -1.35", "Hf2 | 2.04 -1.08 2.09 | -0.04 0.01 -0.03 | 0.00 0.02 | 2.76 2.77", "Hf3 | -0.15 1.60 -2.76 | -0.01 -0.01 0.03 | 0.00 0.01 | 2.76 2.75", "Hf4 | -1.06 1.63 2.59 | 0.05 -0.04 -0.06 | 0.00 0.03 | 2.78 2.78"]}, "curves_in_HSE06": {"columns": "x | Q in u½Å | the cell's energy in eV above its own minimum, of C_O–Zr_Hf(+2) | of C_O–Zr_Hf(+1). Brackets mark a point that the curve leaves out, as one charge's electrons are changing their state there or before it, and a dash one that wasn't obtained.", "points": ["-1.64 | -4.22 | 2.582 | –", "-1.19 | -3.06 | 1.391 | (4.134)", "-0.78 | -2.00 | 0.598 | 2.840", "-0.38 | -0.97 | 0.142 | 1.742", "0.00 | 0.00 | 0.000 | 0.923", "0.25 | 0.64 | 0.062 | 0.518", "0.50 | 1.29 | 0.244 | 0.229", "0.75 | 1.93 | 0.541 | 0.057", "1.00 | 2.57 | 0.947 | 0.000", "1.39 | 3.58 | 1.779 | 0.135", "1.83 | 4.70 | 2.939 | 0.590", "2.29 | 5.88 | 4.346 | 1.386", "2.79 | 7.16 | (5.942) | 2.582"]}, "host_crystal": {"primitive_cell_Å": ["5.1136 0.0000 -0.0068", "0.0000 5.1816 0.0000", "-0.8647 0.0000 5.2237"], "supercell_matrix": [[-1, 2, -1], [1, 2, 1], [2, -1, -1]], "nearest_image_Å": 12.4, "means_over_directions_in_r²SCAN": {"optical_permittivity": 4.55, "static_permittivity": 17.6, "mean_longitudinal_optical_phonon_meV": 83}, "masses_of_one_band_and_valley_in_HSE06": {"electron": {"density_of_states": 1.6, "harmonic_mean": 1.3}, "hole": {"density_of_states": 3.1, "harmonic_mean": 2.7}}}, "notes_on_the_results": {"notes_with_values_in_HSE06_unless_they_name_another_method": ["This C_O–Zr_Hf(+2) lies 0.04 eV above the lowest that was found at that charge. The level between the two charges' lowest states is at 2.76 eV from the valence band's edge.", "C_O–Zr_Hf(+2) is never the lowest charge (a negative U), by at least 0.09 eV: +3 and +1 are equal at 2.85 eV from the valence band's edge.", "In the search for starts C_O–Zr_Hf(+2) had another spin within 0.1 eV, so its spin is undecided.", "In r²SCAN the search's lowest C_O–Zr_Hf(+2) had a net spin of 2 μB, but that method's values here are at HSE06's spin.", "At its own structure C_O–Zr_Hf(+2) has a lower electronic state than the one whose values are given: by 0.07 eV in DD-r²SCAN (net spin 0 μB), 0.03 eV in HISS (net spin 0 μB) and 0.05 eV in r²SCAN (net spin 0 μB).", "At the other charge's structure C_O–Zr_Hf(+2) has a lower electronic state than the one whose values are given: by 0.10 eV in HSE06 (net spin 0 μB), 0.22 eV in DD-r²SCAN (net spin 0 μB), 0.14 eV in HISS (net spin 0 μB) and 0.18 eV in r²SCAN (net spin 0 μB).", "When the lowest C_O–Zr_Hf(+2) was given an electron, it relaxed to a state 0.16 eV above the lowest C_O–Zr_Hf(+1)."]}, "run_times": ["HSE06 relaxation and search for lower electronic states in our DFT code, 4 runs (144 atoms): 35 to 56 s each on one H100.", "HSE06 in our DFT code: both charges' relaxations, the points of both curves, and the searches for lower electronic states (144 atoms): 279 s on one H100.", "HSE06 relaxation of the perfect supercell, and band edges in the primitive cell, in our DFT code (144 atoms): 19 s on one H200.", "HSE06 electron–phonon couplings with the band edges in our DFT code (144 atoms): 183 s on one H100.", "DD-r²SCAN in our DFT code: both charges' relaxations, the points of both curves, and the searches for lower electronic states (144 atoms): 525 s on one H100.", "DD-r²SCAN relaxation of the perfect supercell, and band edges in the primitive cell, in our DFT code (144 atoms): 17 s on one H200.", "HISS in our DFT code: both charges' relaxations, the points of both curves, and the searches for lower electronic states (144 atoms): 510 s on one H100.", "HISS relaxation of the perfect supercell, and band edges in the primitive cell, in our DFT code (144 atoms): 49 s on one H200.", "r²SCAN in our DFT code: both charges' relaxations, the points of both curves, and the searches for lower electronic states (144 atoms): 2,606 s on 32 vCPUs (AMD EPYC 9755).", "r²SCAN relaxation of the perfect supercell, and band edges in the primitive cell, in our DFT code (144 atoms): 20 s on 32 vCPUs (AMD EPYC)."]}